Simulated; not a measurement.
{"formula": "Hf4CrZn3", "space_group": "P4/mmm", "property": "magnetic moments under pressure", "method": {"name": "r²SCAN, from cells of slightly less and more volume with the shape and atoms relaxed, at 0 K", "program": "dft", "known_error": "In our tests of r²SCAN on three strongly magnetic metals, the net moment's fall with pressure was within 12% of the measured one in two of them, but three times too small in YFe₂, and in 29 crystals whose d ln m/d ln V was 1 or more, another meta-GGA found no magnetic order in half, and typically differed by a factor of two in the rest."}, "notes": ["The values leave out spin–orbit coupling.", "The remaining notes are on the crystal's structure and ground state.", "r²SCAN puts the magnetic metals Cr, Fe and Co too low in energy beside many of their compounds, so one that has been made can seem unstable, most of all where that element is among its competing phases.", "r²SCAN can give a metal moments that are too large, or that the real one lacks, and can choose the wrong order."], "caution": "The crystal's structure or ground state is in some doubt; see the notes after the results.", "values": {"log_moment_slope_with_log_volume": 2.77, "hydrostatic_bulk_modulus_GPa": 125}, "structure": {"cell": {"a": 3.253, "c": 13.279}, "sites": [["Hf", "2g", 0, 0, 0.1215], ["Hf", "2g", 0, 0, 0.3743], ["Cr", "1c", 0.5, 0.5, 0], ["Zn", "1d", 0.5, 0.5, 0.5], ["Zn", "2h", 0.5, 0.5, 0.2493]], "relaxed_in": "r²SCAN", "starting_structure": "a calculated one from the Alexandria database"}, "ground_state": {"method": "r²SCAN", "program": "dft", "energy_above_hull_meV_per_atom": 47, "magnetic_order": "ferromagnetic", "kind_of_order_is_decided_in_this_method": false}, "notes_on_the_results": {"notes": ["With 2% less and more volume (steps of 0.02 in ln V), and the shape and atoms relaxed, in the same magnetic order, the pressure changes by +2.60 and −2.39 GPa, which is a bulk modulus of 125 GPa. Each 1% of volume changes a by 0.28% and c by 0.43%.", "The integral of the spin density's size, which is 0.36 μB per atom, changes by −5.58% when squeezed and by +5.52% when stretched, so d ln m/d ln V is 2.77. The net moment changes by −0.041 and +0.033 μB per formula unit.", "The remaining notes are on the crystal's structure and ground state.", "The magnetic order is undecided, since the lowest states are too close to rank with confidence."]}, "run_times": {"this_property": ["r²SCAN relaxation in a fixed cell, 5 runs (8 atoms, 676 k-points, spin-polarised): from 19 s (2 steps) to 43 s (3 steps) on 16 vCPUs, summing to 2.4 min."]}}